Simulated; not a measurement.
{"formula": "Sr2InUO6", "space_group": "P2_1/c", "property": "magnetic ground state among collinear orders", "method": {"name": "r²SCAN+U (U = 1 eV on uranium)", "program": "dft", "known_error": "On oxides and halides of Ce and uranium we have tested it on only two measured magnets, which are too few to give its error."}, "notes": ["The moments are spins alone, and a site's is that within a sphere whose radius is about 0.4 of its atom's shortest bond.", "The values with spin–orbit coupling rest on a further run, with no atom moved and the spins started along c. All the others leave it out. A small change in an actinide's spin doesn't show that the coupling matters little.", "The moments on uranium are the spins alone, without the orbital moment, which opposes the spin and is usually as large or larger. The real moments on uranium, and their order, may be quite different, or they may vanish.", "In our tests on UO₂, CeO₂ and CeF₃, the gap in r²SCAN+U was about 1 to 3 eV too narrow (against the measured gaps in Chen and Kaltsoyannis, J. Phys. Chem. C 126, 11426, 2022; Lukens et al., Chemical Science, 2023; and Itoh et al., Journal of Luminescence, 2009).", "With spin–orbit coupling a gap in r²SCAN+U is usually too narrow, so it needn't be nearer the real one than the gap without."], "caution": "Some of these results are doubtful; see the notes after them.", "values": {"magnetic_order": "antiferromagnetic", "kind_of_order_is_decided_in_this_method": false, "net_moment_μB_per_formula_unit": 0.0, "site_moments_μB": {"U": [0.89, -0.89]}, "with_spin_orbit": {"sizes_of_spin_moments_μB": {"U": 0.83}}, "without_it_on_the_same_k_points": {"sizes_of_spin_moments_μB": {"U": 0.89}}, "list_of_orders": [{"order": "spins opposed in all of the U–U pairs at 5.88 Å, half at 5.92 Å and all at 5.98 Å", "energy_meV_per_magnetic_atom": -0.4}, {"order": "the ground state's order (spins opposed in none of the U–U pairs at 5.88 Å, all at 5.92 Å and none at 5.98 Å)", "energy_meV_per_magnetic_atom": -0.4}, {"order": "spins opposed in none of the U–U pairs at 5.88 Å, half at 5.92 Å and all at 5.98 Å", "energy_meV_per_magnetic_atom": -0.4}, {"order": "spins opposed in all of the U–U pairs at 5.88 Å, half at 5.92 Å and none at 5.98 Å", "energy_meV_per_magnetic_atom": -0.3}, {"order": "parallel spins", "energy_meV_per_magnetic_atom": 0}]}, "structure": {"cell": {"a": 5.883, "b": 5.985, "c": 10.207, "beta": 124.99}, "sites": [["Sr", "4e", 0.2388, 0.0417, 0.749], ["In", "2a", 0, 0, 0], ["U", "2d", 0.5, 0, 0.5], ["O", "4e", 0.1624, 0.2053, 0.4545], ["O", "4e", 0.2467, 0.7098, 0.4515], ["O", "4e", 0.3405, 0.0291, 0.2515]], "relaxed_in": "r²SCAN+U (U = 1 eV on uranium)", "starting_structure": "a calculated one from the Alexandria database"}, "ground_state": {"method": "r²SCAN+U", "program": "dft", "energy_above_hull_meV_per_atom": 0}, "notes_on_the_results": {"notes": ["By their coarse meshes of k-points, the list's energies can be several meV off.", "The lowest orders that were compared lie within 1 meV per magnetic atom of each other, so in this method the crystal would order only below about 10 K, if at all, unless other pairs of spins couple more strongly.", "The magnetic order is undecided, since the lowest states are too close to rank with confidence. One of them has a net moment of 1.0 μB per formula unit, and the values are for another. Spins are parallel out to 5.88 Å, and opposed in all of the U–U pairs at 5.92 Å and in none at 5.98 Å. The spins form alternating (001) layers, 4.2 Å apart.", "This is the lowest state found from nine collinear starts. The list's distances and energies, per U, are from rougher runs with fewer k-points, on the structure relaxed from parallel spins. With the full k-points, and relaxed only where that promised a gain, this state lies 0.4 meV per U below parallel spins. Relaxing this order promised next to no gain, so its structure is the one to which the parallel start relaxed. The gap depends on the order: in r²SCAN+U and on the same k-points, another state, with a net moment of 1.0 μB per formula unit, has a gap that is 0.11 eV narrower. In the rougher runs, an opposed order at −0.3 meV per U has a gap in r²SCAN+U that is 0.17 eV wider than parallel spins'. The list leaves out further states, from −0.2 up.", "The electrons with a U may settle in several states, and this is the lowest that a search found in this cell."]}}